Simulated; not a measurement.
{"material": "amorphous Y₀.₈Pr₀.₂O₁.₅ on monolayer MoS₂", "family": "amorphous insulators on monolayer channels", "design": {"channel": "MoS2", "host": "Y", "guest": "Pr", "share": 0.2, "nitrogen": 0}, "what": "one periodic stack of partly crystallised Y₀.₈Pr₀.₂O₁.₅ and monolayer MoS₂, with two interfaces", "formula": "Mo12Pr9Y35H8O70S24", "method": "A stack is periodic, with one perfect trigonal prismatic sheet of 12 formula units between the two faces of a film of the insulator. The film was melted and quenched alone by the learned potential PET-MAD, with every mass set to 25 u, and four hydrogens on each face, which extra anions balance (two H₂O in an oxide). Restraints kept it within 21 Å, the anions apart, and each hydrogen on an anion near its face. That potential, with D3's dispersion, laid the sheet on the film and set the stack's height. Then r²SCAN+rVV10 relaxed its atoms for up to about eight steps at Γ, and r²SCAN at one other k-point lined up the sheet and the film's middle by the potentials at their atoms. The insulator's edges are medians over 6 cells of the glass alone, which PET-MAD quenched and r²SCAN relaxed. They are from PBE0 with 1/ε∞ of exact exchange, in one snapshot of PET-MAD's zero-point and 300 K vibrations. The sheet is cut from the 2H crystal, as r²SCAN+rVV10 relaxes that. Its edges are the free sheet's in HSE06, each moved as spin–orbit coupling moves r²SCAN's. The code is our DFT code, but for the crystal, the spin–orbit shifts and the glass's ε∞, which are VASP's.", "check_against_measurements": {"summary": "This method failed its check, against 20 barriers for holes by photoemission on MoS₂ and WS₂ of one or more layers. A change of insulator was 1.31 eV off (root mean square), where 0.5 was allowed and predicting no change gives 1.28. The values were 1.0 eV off, and the worst, one each of TiO₂ and ZnO, 2.5 eV. Three changes of channel on silica were 0.95 eV off, against 0.57. Six conduction edges by internal photoemission were from 0.4 eV too low to 1.4 eV too high. These figures are from before hydrogen was tethered to the anions in the melt. The channel's gap, which the barrier for electrons subtracts, is unchecked, as are the density, the permittivity and the bonds.", "properties": {}}, "known_limit": "Where our DFT code holds a lanthanide's 4f shell in the core, it uses pslibrary's PAW files with an added f projector. That projector was set by agreement with VASP, so a repeat in VASP isn't wholly independent.", "caveats": ["The barriers rest on the dipoles of the film's faces, which the potential and the assumed amount of hydrogen set, and the standard errors leave that out. The potential feels no long-range field, and nothing keeps a film unpolarised. So a stack's barriers are for the film's middle, between faces whose own can differ by 2 eV. An insulator that is grown on a sheet may meet it quite differently, and its screening of the sheet's gap isn't included.", "A stack has a gap if r²SCAN gives it over 0.3 eV at its one k-point. The others are averaged in, and the mean is unsound if they are the majority.", "The learned potential treated Pr as La. DFT has Pr with its 4f shell in the core, so the edges leave out any 4f levels.", "By our own rule, a cell is partly crystallised if its cations' strongest Bragg peak is over half a perfect crystal's. Glassy ones have 0.15 to 0.4 of it, and some lie between.", "The hybrid's gaps of these glasses can miss those of real films by about 2 eV either way. Silica's is 9.9 eV against a measured 8.9 (Afanas'ev and Stesmans, 2000).", "The quick quench leaves defects in some films, such as molecules of water, or silicon with under four anions."], "this_stack": {"electron_barrier_ev": 3.405, "hole_barrier_ev": -0.066, "r2scan_gap_at_one_k_point_ev": 0.86}, "mean_of_all_stacks": {"electron_barrier_ev": 3.466, "hole_barrier_ev": -0.124, "percent_with_a_gap": 100.0}, "partly_crystallised": true, "strongest_bragg_peak_of_the_cations": 0.828, "closest_pair_across_without_hydrogen": {"atoms": "S–O", "angstrom": 2.97}, "hydrogens_on_no_anion": 0, "oxygens_with_two_or_more_hydrogens": 0, "quench_ps": 14.4, "structure_from_learned_potential": {"lattice_angstrom": [[11.0, 0.0, 0.0], [-5.5, 9.526, 0.0], [0.0, 0.0, 24.882]], "sites_fractional": [["Mo", 0.1678, 0.6679, 0.0587], ["S", 0.8351, 0.335, 0.9945], ["S", 0.8343, 0.3363, 0.1186], ["Mo", 0.334, 0.0022, 0.0589], ["S", 0.0028, 0.6697, 0.9952], ["S", 0.9995, 0.6666, 0.1207], ["Mo", 0.1675, 0.169, 0.059], ["S", 0.836, 0.8354, 0.9953], ["S", 0.8346, 0.8345, 0.1197], ["Mo", 0.3354, 0.5018, 0.0588], ["S", 0.0021, 0.1686, 0.9962], ["S", 0.9986, 0.168, 0.1206], ["Mo", 0.5015, 0.8348, 0.059], ["S", 0.168, 0.5004, 0.9968], ["S", 0.1674, 0.501, 0.121], ["Mo", 0.5018, 0.3367, 0.0582], ["S", 0.167, 0.0018, 0.9961], ["S", 0.1659, 0.0014, 0.1213], ["Mo", 0.6682, 0.6685, 0.0576], ["S", 0.3342, 0.3355, 0.9963], ["S", 0.3364, 0.3361, 0.1213], ["Mo", 0.8352, 0.0013, 0.0583], ["S", 0.5004, 0.6685, 0.9956], ["S", 0.5027, 0.6694, 0.121], ["Mo", 0.6678, 0.1679, 0.0574], ["S", 0.335, 0.8362, 0.9967], ["S", 0.3344, 0.8351, 0.1214], ["Mo", 0.8341, 0.5025, 0.0567], ["S", 0.4986, 0.1697, 0.996], ["S", 0.5042, 0.1707, 0.12], ["Mo", 0.0005, 0.8346, 0.0582], ["S", 0.6672, 0.5019, 0.9949], ["S", 0.6691, 0.5024, 0.1202], ["Mo", 0.0013, 0.3344, 0.058], ["S", 0.6693, 0.9992, 0.9966], ["S", 0.6682, 0.0028, 0.121], ["O", 0.9288, 0.379, 0.8332], ["O", 0.1864, 0.3076, 0.7805], ["O", 0.6843, 0.829, 0.5471], ["Y", 0.2307, 0.7636, 0.2894], ["Y", 0.4754, 0.7702, 0.5243], ["O", 0.2045, 0.2276, 0.6133], ["O", 0.1657, 0.0633, 0.7123], ["Pr", 0.8338, 0.0719, 0.5301], ["O", 0.1058, 0.8635, 0.271], ["Y", 0.4379, 0.1017, 0.8313], ["O", 0.0523, 0.3623, 0.6705], ["Y", 0.5655, 0.0958, 0.269], ["O", 0.9228, 0.8915, 0.753], ["O", 0.5057, 0.2796, 0.5264], ["O", 0.1309, 0.6981, 0.3741], ["O", 0.124, 0.6785, 0.7576], ["Pr", 0.9995, 0.127, 0.6727], ["Y", 0.3302, 0.7283, 0.4055], ["Y", 0.8911, 0.7961, 0.3037], ["Y", 0.4094, 0.0528, 0.4977], ["O", 0.6712, 0.5906, 0.4837], ["O", 0.2398, 0.0605, 0.4523], ["Y", 0.3987, 0.1522, 0.3777], ["O", 0.8169, 0.0178, 0.4362], ["Y", 0.6538, 0.4741, 0.6777], ["O", 0.5587, 0.2115, 0.6698], ["O", 0.5653, 0.0516, 0.8911], ["O", 0.815, 0.5091, 0.3863], ["O", 0.666, 0.5653, 0.7584], ["O", 0.956, 0.8852, 0.5013], ["Y", 0.3352, 0.1505, 0.6576], ["O", 0.4099, 0.9491, 0.3633], ["Pr", 0.0429, 0.1045, 0.4007], ["Pr", 0.759, 0.4143, 0.4714], ["O", 0.2447, 0.191, 0.3365], ["Y", 0.8791, 0.4755, 0.2272], ["O", 0.3503, 0.6501, 0.3275], ["O", 0.7823, 0.2529, 0.2421], ["O", 0.125, 0.252, 0.2336], ["O", 0.9583, 0.6109, 0.5071], ["Y", 0.4542, 0.4258, 0.4857], ["O", 0.21, 0.4987, 0.4165], ["O", 0.5906, 0.0256, 0.5245], ["Pr", 0.8271, 0.7095, 0.5672], ["O", 0.9095, 0.3448, 0.4409], ["O", 0.8211, 0.4105, 0.7148], ["O", 0.677, 0.7075, 0.3494], ["Y", 0.7381, 0.7832, 0.4327], ["O", 0.1975, 0.9814, 0.831], ["Pr", 0.2959, 0.4786, 0.6323], ["O", 0.9461, 0.8597, 0.3904], ["O", 0.9394, 0.9818, 0.6003], ["Y", 0.122, 0.7508, 0.8397], ["Y", 0.1793, 0.0879, 0.2604], ["Y", 0.7435, 0.4388, 0.8014], ["O", 0.8804, 0.3136, 0.5583], ["Y", 0.6357, 0.4787, 0.3348], ["O", 0.6881, 0.6788, 0.6465], ["O", 0.5441, 0.8104, 0.4356], ["O", 0.4948, 0.319, 0.8181], ["Y", 0.9539, 0.4784, 0.6291], ["Y", 0.0847, 0.082, 0.7986], ["O", 0.4458, 0.3952, 0.398], ["Y", 0.7961, 0.1341, 0.8424], ["Y", 0.0693, 0.824, 0.7119], ["O", 0.3639, 0.5327, 0.5295], ["O", 0.7511, 0.8361, 0.2407], ["Pr", 0.6464, 0.2158, 0.5866], ["O", 0.4664, 0.506, 0.2802], ["O", 0.6978, 0.9081, 0.8429], ["O", 0.7557, 0.0903, 0.6363], ["Y", 0.366, 0.7793, 0.7325], ["Y", 0.4153, 0.445, 0.7733], ["O", 0.9032, 0.6135, 0.8462], ["Y", 0.1281, 0.0732, 0.544], ["O", 0.4773, 0.6532, 0.8093], ["O", 0.5684, 0.1772, 0.4339], ["Pr", 0.0966, 0.4396, 0.5032], ["Y", 0.2384, 0.798, 0.6006], ["O", 0.751, 0.4629, 0.6009], ["O", 0.0366, 0.2914, 0.3417], ["O", 0.2372, 0.6642, 0.8852], ["Y", 0.0758, 0.4195, 0.7566], ["O", 0.2894, 0.898, 0.6812], ["O", 0.4424, 0.8662, 0.2504], ["Y", 0.2854, 0.4229, 0.3438], ["Y", 0.707, 0.1585, 0.7159], ["O", 0.9838, 0.1159, 0.8712], ["O", 0.2971, 0.8076, 0.4935], ["Pr", 0.0663, 0.7899, 0.4481], ["O", 0.3839, 0.8773, 0.8111], ["O", 0.8926, 0.1695, 0.7588], ["O", 0.2873, 0.0166, 0.5757], ["O", 0.1554, 0.5687, 0.5894], ["O", 0.7871, 0.5729, 0.2685], ["O", 0.6926, 0.0207, 0.3187], ["O", 0.3768, 0.0955, 0.2295], ["O", 0.5579, 0.2554, 0.3178], ["O", 0.0802, 0.2123, 0.497], ["O", 0.6482, 0.184, 0.7957], ["O", 0.6054, 0.8891, 0.7215], ["Y", 0.6987, 0.7852, 0.7744], ["O", 0.2999, 0.5604, 0.7181], ["Y", 0.6406, 0.0365, 0.4029], ["O", 0.0188, 0.7163, 0.6339], ["Y", 0.9952, 0.4668, 0.3662], ["O", 0.4324, 0.7727, 0.6138], ["Y", 0.5586, 0.7739, 0.2893], ["Y", 0.4772, 0.7983, 0.8666], ["O", 0.0546, 0.5423, 0.2756], ["O", 0.4268, 0.3809, 0.6857], ["O", 0.978, 0.0225, 0.3023], ["Y", 0.9087, 0.1621, 0.2762], ["Y", 0.651, 0.8541, 0.6376], ["H", 0.7521, 0.8036, 0.2049], ["H", 0.1585, 0.32, 0.2052], ["H", 0.4542, 0.4622, 0.2456], ["H", 0.346, 0.0222, 0.2029], ["H", 0.1951, 0.5888, 0.9108], ["H", 0.5704, 0.0761, 0.9284], ["H", 0.9571, 0.0462, 0.8989], ["H", 0.9522, 0.4563, 0.8577]]}, "structure_after_r2scan": {"lattice_angstrom": [[11.0, 0.0, 0.0], [-5.5, 9.526, 0.0], [0.0, 0.0, 24.882]], "sites_fractional": [["Mo", 0.2058, 0.6674, 0.0629], ["S", 0.8722, 0.3329, 0.9994], ["S", 0.874, 0.3346, 0.1245], ["Mo", 0.372, 0.0003, 0.0639], ["S", 0.0394, 0.6673, 0.9995], ["S", 0.0377, 0.6664, 0.1258], ["Mo", 0.2055, 0.1675, 0.0633], ["S", 0.8718, 0.8338, 0.9996], ["S", 0.8727, 0.8341, 0.1258], ["Mo", 0.3724, 0.5005, 0.063], ["S", 0.04, 0.1671, 1.0], ["S", 0.0379, 0.1664, 0.1259], ["Mo", 0.5388, 0.8347, 0.0637], ["S", 0.2063, 0.5007, 0.0001], ["S", 0.2058, 0.5006, 0.1258], ["Mo", 0.5389, 0.3343, 0.0639], ["S", 0.2062, 0.001, 0.0003], ["S", 0.2021, 0.9988, 0.1255], ["Mo", 0.7061, 0.6682, 0.063], ["S", 0.3726, 0.3338, 0.0006], ["S", 0.372, 0.3343, 0.1266], ["Mo", 0.8728, 0.0004, 0.0629], ["S", 0.5388, 0.6685, 0.0003], ["S", 0.5385, 0.6673, 0.1258], ["Mo", 0.7061, 0.1669, 0.063], ["S", 0.3726, 0.835, 0.0007], ["S", 0.3714, 0.8331, 0.1264], ["Mo", 0.8721, 0.5005, 0.0619], ["S", 0.5381, 0.1685, 0.0018], ["S", 0.541, 0.1673, 0.1262], ["Mo", 0.0376, 0.8332, 0.0624], ["S", 0.7043, 0.5003, 0.0], ["S", 0.7066, 0.5016, 0.126], ["Mo", 0.0399, 0.3336, 0.0625], ["S", 0.7061, 1.0, 0.0004], ["S", 0.7064, 0.0008, 0.1265], ["O", 0.9335, 0.3766, 0.8316], ["O", 0.176, 0.3047, 0.779], ["O", 0.6689, 0.8274, 0.5465], ["Y", 0.2194, 0.7653, 0.2893], ["Y", 0.4616, 0.771, 0.5233], ["O", 0.1938, 0.2294, 0.6115], ["O", 0.1457, 0.0604, 0.7098], ["Pr", 0.8195, 0.0744, 0.53], ["O", 0.1047, 0.8746, 0.2697], ["Y", 0.4298, 0.0962, 0.8287], ["O", 0.0451, 0.3663, 0.667], ["Y", 0.5541, 0.1018, 0.2719], ["O", 0.9172, 0.876, 0.7597], ["O", 0.497, 0.2824, 0.5244], ["O", 0.1238, 0.7046, 0.3726], ["O", 0.1129, 0.6759, 0.7538], ["Pr", 0.9902, 0.1322, 0.6692], ["Y", 0.322, 0.7319, 0.404], ["Y", 0.8835, 0.8077, 0.2984], ["Y", 0.398, 0.0547, 0.4963], ["O", 0.6581, 0.5938, 0.4821], ["O", 0.2255, 0.0633, 0.4523], ["Y", 0.386, 0.1582, 0.3771], ["O", 0.8047, 0.0253, 0.4366], ["Y", 0.6438, 0.4768, 0.6752], ["O", 0.5439, 0.2067, 0.6695], ["O", 0.5484, 0.0382, 0.891], ["O", 0.8095, 0.521, 0.388], ["O", 0.6569, 0.56, 0.7572], ["O", 0.9393, 0.8945, 0.4957], ["Y", 0.3214, 0.1489, 0.6565], ["O", 0.4055, 0.9578, 0.3593], ["Pr", 0.0372, 0.1156, 0.4089], ["Pr", 0.7498, 0.4202, 0.4731], ["O", 0.2185, 0.1818, 0.3374], ["Y", 0.8662, 0.4797, 0.2289], ["O", 0.341, 0.6535, 0.325], ["O", 0.7699, 0.2578, 0.2413], ["O", 0.1549, 0.3035, 0.2463], ["O", 0.9492, 0.6235, 0.507], ["Y", 0.443, 0.4292, 0.4847], ["O", 0.198, 0.5033, 0.4146], ["O", 0.5745, 0.0253, 0.5258], ["Pr", 0.8168, 0.7148, 0.5647], ["O", 0.8965, 0.3456, 0.4408], ["O", 0.8092, 0.4081, 0.7118], ["O", 0.6689, 0.7158, 0.3479], ["Y", 0.7315, 0.7929, 0.4316], ["O", 0.1928, 0.978, 0.8302], ["Pr", 0.283, 0.4793, 0.6299], ["O", 0.9397, 0.8789, 0.384], ["O", 0.925, 0.9797, 0.5976], ["Y", 0.1154, 0.747, 0.8356], ["Y", 0.1739, 0.1003, 0.2583], ["Y", 0.7315, 0.432, 0.7981], ["O", 0.865, 0.316, 0.5554], ["Y", 0.6279, 0.4892, 0.3371], ["O", 0.6868, 0.689, 0.6495], ["O", 0.5347, 0.8173, 0.4348], ["O", 0.4814, 0.31, 0.814], ["Y", 0.9403, 0.4776, 0.6253], ["Y", 0.0793, 0.0778, 0.7972], ["O", 0.4283, 0.3944, 0.3965], ["Y", 0.7964, 0.1355, 0.8368], ["Y", 0.0539, 0.8202, 0.7085], ["O", 0.3506, 0.5333, 0.5286], ["O", 0.7054, 0.7835, 0.2328], ["Pr", 0.6323, 0.2184, 0.5856], ["O", 0.4606, 0.5021, 0.2797], ["O", 0.6915, 0.9077, 0.8383], ["O", 0.7472, 0.0932, 0.6335], ["Y", 0.3544, 0.7801, 0.725], ["Y", 0.4044, 0.4414, 0.7706], ["O", 0.9, 0.5928, 0.8467], ["Y", 0.1154, 0.0739, 0.5436], ["O", 0.4746, 0.6476, 0.8083], ["O", 0.5563, 0.1821, 0.433], ["Pr", 0.0874, 0.4422, 0.5019], ["Y", 0.2205, 0.7966, 0.5962], ["O", 0.7374, 0.4664, 0.5974], ["O", 0.0218, 0.2865, 0.3469], ["O", 0.2355, 0.6735, 0.8875], ["Y", 0.0698, 0.4213, 0.7534], ["O", 0.2718, 0.8975, 0.6773], ["O", 0.4302, 0.8754, 0.2483], ["Y", 0.2695, 0.4208, 0.3393], ["Y", 0.6944, 0.1548, 0.7133], ["O", 0.9697, 0.0993, 0.871], ["O", 0.2826, 0.8096, 0.4908], ["Pr", 0.0538, 0.7971, 0.444], ["O", 0.3757, 0.8743, 0.8052], ["O", 0.8838, 0.1637, 0.7542], ["O", 0.2758, 0.0192, 0.5741], ["O", 0.1421, 0.5695, 0.5858], ["O", 0.7772, 0.5815, 0.2684], ["O", 0.688, 0.0277, 0.3171], ["O", 0.3739, 0.1114, 0.2262], ["O", 0.547, 0.2648, 0.318], ["O", 0.0698, 0.217, 0.4978], ["O", 0.645, 0.1853, 0.7949], ["O", 0.5949, 0.8911, 0.7191], ["Y", 0.6903, 0.781, 0.7694], ["O", 0.292, 0.5601, 0.7179], ["Y", 0.6333, 0.0456, 0.4024], ["O", 0.0035, 0.7147, 0.6303], ["Y", 0.9864, 0.4716, 0.369], ["O", 0.4165, 0.7688, 0.6146], ["Y", 0.5497, 0.7806, 0.289], ["Y", 0.4711, 0.7976, 0.8603], ["O", 0.0422, 0.5387, 0.2759], ["O", 0.4165, 0.3819, 0.683], ["O", 0.9531, 0.0183, 0.2698], ["Y", 0.9045, 0.1795, 0.2778], ["Y", 0.6404, 0.856, 0.6354], ["H", 0.681, 0.6881, 0.2255], ["H", 0.1682, 0.3741, 0.2198], ["H", 0.4283, 0.4312, 0.2517], ["H", 0.341, 0.0198, 0.2104], ["H", 0.1832, 0.5816, 0.9029], ["H", 0.555, 0.0647, 0.9281], ["H", 0.9152, 0.008, 0.887], ["H", 0.9385, 0.46, 0.8492]]}, "definitions": "The barrier for holes is the channel's valence edge less the insulator's, and that for electrons is the insulator's conduction edge less the channel's. By our own rule, the glass's valence edge passes over one filled level for every 20 anions, which in oxides usually puts it 0.2 to 0.7 eV under the highest, and with nitrogen can put it further. Its conduction edge passes over up to as many empty levels that are spread over fewer than ten atoms.", "run_times": ["r²SCAN and HSE06 on the channel in our DFT code, 2 runs (3 to 12 atoms): 8 to 30 s each on 16 vCPUs (AMD EPYC, Intel Xeon).", "melt, quench and vibrations of the glass with PET-MAD, 6 runs (100 atoms): 2,038 to 2,684 s each on 4 vCPUs (AMD EPYC).", "r²SCAN relaxation of the glass in our DFT code, 6 runs (100 atoms): 202 to 702 s each on 16 vCPUs (AMD EPYC).", "levels of the glass in our DFT code, once with HSE06 and twice with dielectric-dependent PBE0, 6 runs (100 atoms): 234 to 413 s each on 16 vCPUs (AMD EPYC, Intel Xeon).", "melt and quench of the film with PET-MAD, 16 runs (122 atoms): 1,255 to 2,001 s each on 4 vCPUs (AMD EPYC).", "relaxation of the sheet on the film with PET-MAD and D3, 16 runs (158 atoms): 314 to 650 s each on 4 vCPUs (AMD EPYC, Intel Xeon).", "r²SCAN+rVV10 relaxation of the stack in our DFT code, 15 runs (158 atoms): 95 to 262 s each on 16 vCPUs (AMD EPYC, Intel Xeon).", "r²SCAN+rVV10 relaxation of the stack in our DFT code, with no result as it stopped with an error, 2 runs: 25 to 27 s each on 16 vCPUs (AMD EPYC)."]}